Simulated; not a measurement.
{"formula": "Ti2Fe3Sb2", "space_group": "R3m", "property": "band gap", "method": {"name": "HSE06, without phonons or spin–orbit coupling", "program": "dft", "known_error": "In our tests HSE06 closed several narrow gaps, of up to 0.3 eV, and an optical one of 0.75 eV. A zero can also be false where the real crystal has a lower symmetry."}, "notes": ["The run keeps the crystal's symmetry, so it could miss a gap that needs orbitals or charges to order.", "The remaining notes are on the crystal's structure and ground state.", "r²SCAN puts the magnetic metals Cr, Fe and Co too low in energy beside many of their compounds, so one that has been made can seem unstable, most of all where that element is among its competing phases.", "r²SCAN can give a metal moments that are too large, or that the real one lacks, and can choose the wrong order."], "caution": "Some of these results are doubtful; see the notes after them.", "values": {"band_gap_eV": 0.0}, "structure": {"cell": {"a": 4.235, "c": 20.608}, "sites": [["Ti", "3a", 0, 0, 0], ["Ti", "3a", 0, 0, 0.4946], ["Fe", "3a", 0, 0, 0.1247], ["Fe", "3a", 0, 0, 0.6206], ["Fe", "3a", 0, 0, 0.8735], ["Sb", "3a", 0, 0, 0.2512], ["Sb", "3a", 0, 0, 0.7451]], "relaxed_in": "r²SCAN", "starting_structure": "a calculated one from the Open Quantum Materials Database"}, "ground_state": {"method": "r²SCAN", "program": "dft", "energy_above_hull_meV_per_atom": 101, "band_gap_eV": 0.0, "band_gap_with_spin_orbit_eV": 0.0, "magnetic_order": "antiferromagnetic"}, "notes_on_the_results": {"notes": ["The valence and conduction bands overlap, by at least 0.18 eV.", "The moments change markedly in HSE06: one on Fe is 2.38 μB, against 1.53 μB in r²SCAN.", "In a metal a hybrid usually overstates the moments of d electrons, so the larger moment needn't be the right one.", "The remaining notes are on the crystal's structure and ground state.", "In its magnetic order, a distortion strains the crystal by up to 0.5% and shifts atoms by up to 0.02 Å, which is averaged out in the structure that is given.", "The ground state's bands, in r²SCAN, touch or overlap only slightly, and that functional can close a real gap."]}, "run_times": {"this_property": ["HSE06 single point with band energies (14 atoms, 80 k-points, bands at 10 k-points, spin-polarised): 2.9 min on 16 vCPUs (AMD EPYC).", "HSE06 single point (14 atoms, 80 k-points, spin-polarised): 78 s on 16 vCPUs (AMD EPYC).", "Together these used 67 vCPU-minutes."]}}